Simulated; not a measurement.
{"formula": "Sr2CrSbO6", "space_group": "C2/m", "property": "vacancy", "of": {"defect": "Sr vacancy", "charge": 0}, "method": {"name": "r²SCAN+U (U = 1 eV on Cr) supercell, relaxed in a fixed cell", "program": "dft", "known_error": ""}, "notes": ["It is in an antiferromagnetic supercell of 80 atoms that repeats every 11.1 Å.", "In the compound the chemical potential of Sr is at most its element's, and wherever it is lower, the vacancy costs less by as much.", "Only the neutral defect was calculated, though in a crystal with a gap a charged one may cost less.", "The values leave out spin–orbit coupling.", "The remaining notes are on the crystal's structure and ground state.", "In our tests on oxides, the gap in r²SCAN with a U missed measured ones by 0.5 eV on average, and was about as often too wide as too narrow.", "r²SCAN+U can choose the wrong magnetic order, or give one to a crystal that really has none."], "caution": "Some of these results are doubtful; see the notes after them.", "values": {"formation_energy_with_its_atom_put_in_its_element_eV": 8.52, "element_as": "fcc Sr (space group Fm-3m, ferromagnetic in r²SCAN, unlike the real metal; the moments lower that metal by about 8 meV per Sr atom)", "change_of_net_moment_muB": 0.0}, "structure": {"cell": {"a": 9.649, "b": 5.564, "c": 5.608, "beta": 125.55}, "sites": [["Sr", "4i", 0.2503, 0, 0.7477], ["Cr", "2a", 0, 0, 0], ["Sb", "2d", 0, 0.5, 0.5], ["O", "4i", 0.2514, 0, 0.1993], ["O", "8j", 0.0275, 0.251, 0.2793]], "relaxed_in": "r²SCAN+U (U = 1 eV on Cr)", "starting_structure": "a calculated one from the Materials Project"}, "ground_state": {"method": "r²SCAN+U", "program": "dft", "energy_above_hull_meV_per_atom": 0, "magnetic_order": "antiferromagnetic"}, "notes_on_the_results": {"notes": ["Relaxing moves the nearest atoms: 11 O by between 0.02 Å inwards and 0.19 Å outwards.", "The crystal's gap in r²SCAN+U is 2.07 eV, and the vacancy leaves 2.0 empty states about 0.1 eV above the valence band.", "If Sr's charge in the crystal is +2, as was assumed, its vacancy leaves two holes. A U can hold them on single atoms, so relaxations were started with them on chosen atoms, and with none chosen. In the lowest, no single atom with a U takes up much of them. Every start ended in that state. No start put a lone hole on a single anion. Other placements may be lower.", "A learned potential (PET-OMat) gave DFT its first guess, and found no other low minimum by pushing the atoms around this vacancy. Two further starting structures for DFT had a new bond between two of the vacancy's anions. Those gave no clearly lower form."]}, "run_times": {"this_property": ["The learned potential PET-OMat, relaxations of a supercell with a vacancy (79 atoms, 1 defect position): 1.7 min on 16 vCPUs (AMD EPYC).", "r²SCAN+U relaxation in a fixed cell, 10 runs (9 k-points, spin-polarised): from 96 s (80 atoms, 5 steps) to 8.4 min (79 atoms, 12 steps) on 16 vCPUs, summing to 41 min.", "r²SCAN+U single point, 4 runs (spin-polarised): from 10 s (20 atoms, 36 k-points) to 91 s (79 atoms, 16 k-points) on 16 vCPUs (AMD EPYC), summing to 3.2 min.", "Together these used 12 vCPU-hours.", "Its runs, timed or not, include those on the perfect crystal, but not any shared ones behind its element's energy."]}}